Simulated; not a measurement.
{"formula": "SrLaAlS4", "space_group": "P2_1/m", "property": "electric field gradients and quadrupole couplings", "method": {"name": "r²SCAN", "program": "dft", "known_error": "In our tests on 74 crystals, 83 quadrupole couplings of various elements lay typically 10% from the measured ones, and within 25% four times in five, though small ones can be far off."}, "notes": ["The gradients are for atoms at rest. Vzz is the tensor's principal value of largest size. A coupling is the size of eQVzz/h, for the isotope's tabulated quadrupole moment Q (Stone, IAEA, INDC(NDS)-0833, 2021). A site's number counts its element's sites in the structure's order.", "The remaining notes are on the crystal's structure and ground state.", "The gap in r²SCAN is typically 20 to 30% too narrow, by our tests."], "caution": "Some of these results are doubtful; see the notes after them.", "structure": {"cell": {"a": 6.668, "b": 6.667, "c": 8.18, "beta": 107.58}, "sites": [["Sr", "2e", 0.2366, 0.25, 0.434], ["La", "2e", 0.2776, 0.25, 0.9466], ["Al", "2e", 0.7327, 0.25, 0.8066], ["S", "2e", 0.9214, 0.25, 0.0832], ["S", "2e", 0.9314, 0.25, 0.6327], ["S", "4f", 0.4969, 0.0035, 0.246]], "relaxed_in": "r²SCAN", "starting_structure": "a calculated one from the Alexandria database"}, "values": {"sites": {"Sr": {"Vzz_1e21_V_per_m2": -3.44, "asymmetry": 0.5, "isotope": "87Sr", "quadrupole_coupling_size_MHz": 25.3, "highest_NQR_line_MHz": 4.14}, "La": {"Vzz_1e21_V_per_m2": 10.4, "asymmetry": 0.97, "isotope": "139La", "quadrupole_coupling_size_MHz": 51.9, "highest_NQR_line_MHz": 10.0}, "Al": {"Vzz_1e21_V_per_m2": -0.72, "asymmetry": 0.39, "Vzz_axis": "along a", "isotope": "27Al", "quadrupole_coupling_size_MHz": 2.55, "highest_NQR_line_MHz": 0.742}, "S1": {"Vzz_1e21_V_per_m2": 3.7, "asymmetry": 0.22, "isotope": "33S", "quadrupole_coupling_size_MHz": 6.2, "highest_NQR_line_MHz": 3.13}, "S2": {"Vzz_1e21_V_per_m2": 4.5, "asymmetry": 0.33, "isotope": "33S", "quadrupole_coupling_size_MHz": 7.55, "highest_NQR_line_MHz": 3.84}, "S3": {"Vzz_1e21_V_per_m2": 2.1, "asymmetry": 0.68, "isotope": "33S", "quadrupole_coupling_size_MHz": 3.52, "highest_NQR_line_MHz": 1.89}}}, "ground_state": {"method": "r²SCAN", "program": "dft", "energy_above_hull_meV_per_atom": 28, "magnetic_order": "none"}, "notes_on_the_results": {"notes": ["By Löwdin's projections, Al's p orbital along the axis of Vzz holds 0.59 electrons, and the two across it 0.57 each on average. These counts move charge from anions to cations, so they compare only between sites with like neighbours, and to about 0.03 electron. In our tests an imbalance of under 0.2 electron followed the gradient poorly.", "Where the asymmetry is near 1, Vzz's sign and axis say little."]}, "run_times": {"this_property": ["r²SCAN single point with electric field gradients (14 atoms, 120 k-points): 7 s on 16 vCPUs (AMD EPYC).", "r²SCAN single point (14 atoms, 120 k-points): 13 s on 16 vCPUs (Intel Xeon).", "Together these used 5.3 vCPU-minutes."]}}